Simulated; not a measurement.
{"formula": "Sr2Rh3Sb", "space_group": "P6_3/mmc", "property": "relaxed structure and formation energy", "method": {"name": "r²SCAN", "program": "dft", "known_error": "On alloys and other crystals with few anions or none in our tests, it missed measured formation enthalpies by 0.05 eV per atom and volumes by 1.5% on average. Its competing phases and elements may have used any of our builds. Put on one zero, their energies agreed within 0.13 meV per atom in nine of ten, but about one magnetic run in fifty ended in another state."}, "notes": ["A learned potential took the relaxation's first steps, and DFT finished it. No distortion of lower symmetry was looked for, except any that an order of spins or orbitals brings, so the crystal may be unstable against one.", "The values with spin–orbit coupling rest on a further run, with no atom moved. All the others leave it out.", "The hull is built from a list of measured and predicted phases of these elements, in the same method. Most of those were relaxed by a learned potential and then loosely by DFT, which in a few left the potential's cell as it was.", "In our tests the cohesive energies of 22 transition metals missed by 0.4 eV per atom on average, and a compound carries its elements' errors in proportion.", "The states at the Fermi level are averaged over about 0.1 eV.", "The formation energy is relative to fcc Sr (ferromagnetic in r²SCAN, unlike the real metal; the moments lower that metal by about 8 meV per Sr atom), fcc Rh and rhombohedral Sb.", "Our list of phases has no other structure of this formula, so none was compared."], "structure": {"cell": {"a": 5.752, "c": 8.562}, "sites": [["Sr", "4f", "1/3", "2/3", 0.0705], ["Rh", "6h", 0.8266, 0.6532, 0.25], ["Sb", "2a", 0, 0, 0]], "relaxed_in": "r²SCAN", "before_relaxation": {"source": "a calculated one from the Alexandria database", "space_group": "P6_3/mmc", "cell": {"a": 5.793, "c": 8.635}, "sites": [["Sr", "4f", "1/3", "2/3", 0.069], ["Rh", "6h", 0.8271, 0.6542, 0.25], ["Sb", "2a", 0, 0, 0]]}}, "values": {"formation_energy_eV_per_atom": -0.508, "energy_above_hull_meV_per_atom": 98, "cohesive_energy_eV_per_atom": 4.25, "band_gap_eV": 0.0, "states_at_fermi_level_per_eV_per_atom": 0.58, "unenhanced_sommerfeld_coefficient_mJ_per_K2_per_mol_of_atoms": 1.36, "density_g_per_cm3": 8.2, "volume_Å3_per_atom": 20.44, "magnetic_order": "none", "formation_energy_with_spin_orbit_eV_per_atom": -0.504, "band_gap_with_spin_orbit_eV": 0.0, "states_at_fermi_level_with_spin_orbit_per_eV_per_atom": 0.59, "dimensions_of_bonding": 3, "is_polar": false, "nearest_neighbours_Å": {"Rh–Sb": 2.75, "Sr–Sr": 3.07}, "neighbours": {"Sr": "4 Sr (1 at 3.07 and 3 at 3.53 Å), 9 Rh (3 at 3.17 and 6 at 3.26 Å) and 3 Sb at 3.38 Å", "Rh": "2 Sb at 2.75 Å, 4 Rh (2 at 2.76 and 2 at 2.99 Å) and 6 Sr (2 at 3.17 and 4 at 3.26 Å)", "Sb": "6 Rh at 2.75 Å and 6 Sr at 3.38 Å [icosahedron]"}, "lowest_mixture_of_other_formulas": [{"formula": "Sr3Rh2Sb2", "space_group": "Pbcm", "share_of_atoms": 0.583, "formation_energy_eV_per_atom": -0.92, "structure_is_from": "Alexandria"}, {"formula": "SrRh2", "space_group": "Fd-3m", "share_of_atoms": 0.25, "formation_energy_eV_per_atom": -0.278, "structure_is_from": "the Materials Project"}, {"formula": "Rh", "share_of_atoms": 0.167}], "energy_above_that_mixture_meV_per_atom": 98}, "notes_on_the_results": {"notes": ["No lower state came from starting with parallel or opposed spins."]}, "run_times": {"relaxation_and_ground_state": ["The learned potential PET-MAD, first guess at the structure, which DFT may not use (12 atoms): 12 s on 4 vCPUs (AMD EPYC).", "r²SCAN single point, 9 runs (12 atoms): from 5 s (144 k-points, light settings) to 24 s (144 k-points, spin-polarised, light settings) on 4 vCPUs, summing to 2.1 min.", "r²SCAN single point, 2 runs (24 atoms, 72 k-points, spin-polarised, light settings): 11 to 20 s each on 16 vCPUs.", "r²SCAN relaxation (12 atoms, 245 k-points, 5 steps): 9 s on 16 vCPUs (Intel Xeon).", "r²SCAN single point with band energies (12 atoms, 245 k-points, bands at 95 k-points): 10 s on 16 vCPUs (Intel Xeon).", "r²SCAN single point with density of states (12 atoms, 100 k-points, 800-point k-mesh for the density of states): 31 s on 4 vCPUs (Intel Xeon).", "r²SCAN+SOC single point with density of states (12 atoms, 100 k-points, 800-point k-mesh for the density of states): 38 s on 16 vCPUs (Intel Xeon).", "Together these used 35 vCPU-minutes."]}}